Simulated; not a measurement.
{"title": "HCl replacing OH on (*O)₂SiF(OH), on amorphous SiO₂ with 4.1 OH per nm², at site 2", "sort": "exchange of an end group", "process": "chemical etching, by neutral molecules or atoms in a vacuum, with no ions, light or solvent", "equation": "(*O)₂SiF(OH) + HCl(g) → (*O)₂SiClF + H₂O(g)", "notation": "A star marks an atom that is bound to the rest of the solid, a dot a dangling bond, and (g) one molecule or atom in the gas.", "surface": "amorphous SiO₂ with 4.1 OH per nm². On the reacting Si atom, F took the place of OH. The values are those of this slab's site 2 alone, and a glass's other sites can differ widely, even with the same formula.", "molecules": ["HCl, hydrogen chloride"], "series": [{"series": "A molecule breaks one of a surface atom's bonds (the proton's relay: none; the surface: amorphous SiO₂ with 4.1 OH per nm²; the site: 2; the bond: to OH; the atom's end groups: F(OH); the atom's bonds to the solid: 2)", "what_changes": "the etchant", "here": "HCl"}, {"series": "A molecule breaks one of a surface atom's bonds (the etchant: HCl; the proton's relay: none; the surface: amorphous SiO₂ with 4.1 OH per nm²; the site: 2; the atom's bonds to the solid: 2; the kind of bond: an end group's)", "what_changes": "the atom's end groups", "here": "F(OH), bond to OH"}, {"series": "A molecule breaks one of a surface atom's bonds (the etchant: HCl; the proton's relay: none; the atom's end groups: F(OH); the atom's bonds to the solid: 2; the kind of bond: an end group's)", "what_changes": "the surface and its site", "here": "amorphous SiO₂ with 4.1 OH per nm²; site 2; (*O)₂SiF(OH); bond to OH"}], "method": {"slab": "The slab was cut from a glass that the learned potential PET-MAD-S 1.6 quenched from the melt, and that r²SCAN+rVV10 relaxed to zero stress. Its lower part is held, and the cut bonds there are capped with H or OH. That potential chose which silanols to condense, and annealed the top, and r²SCAN+rVV10 then chose among several forms. For this record DFT relaxed all but the 34 held atoms of the slab's 100 (Si₂₉H₁₁O₅₉F), in a periodic cell of 12.05 by 12.04 Å at 91° (1.45 nm²) that is 25 Å high.", "dft": "Plane-wave PAW DFT, with a cutoff of 570 eV (around which the plane waves fade out), the Γ point alone, Gaussian smearing of 0.01 eV and a dipole correction. Each gas is one molecule in a box, at the same cutoff. Structures were converged on r²SCAN+rVV10's own forces, to 0.03 eV/Å unless a doubt says otherwise, by our optimiser, in which a learned potential only chooses the next point. Each energy is then a single point with a search for lower electronic states, magnetic ones included. The values in HSE06-D3(BJ), rev-vdW-DF2, RPBE and ωB97M-V are such single points on r²SCAN+rVV10's structures, and not those methods' own minima or saddles. RPBE has no dispersion term, so can put a state that dispersion binds, as it does a large adsorbed molecule, far too high.", "search": "Paths were searched with the potential PET-MAD (PET-MAD-S 1.6, learned from r²SCAN without spin), with D3(BJ) added. From 1 choice of reacting atoms it relaxed 190 poses with the bonds half made, tried to climb from 26 of them to saddles, and drove the bonds from 16 other starts, and found 7 paths, repeats included. 6 of the lowest paths were then tried in DFT. The record gives one that runs downhill from the gas if there is one, and otherwise the lowest, preferring those without side reactions. Each saddle has a negative curvature in DFT, and was followed down on both sides. A lower path, or another reaction altogether, may exist. Any barrier between the gas and the path's start wasn't searched for in DFT. Beside those counts, a second search from 39 new starts, with another learned potential, offered DFT two further paths. The path that is given came from it. The lowest product was also sought by a second search, from new starts. DFT also relaxed an adsorbed form that an earlier search had met on this surface, for this step or another. That gave the adsorbed complex.", "clusters": "A value “on a cluster” is the slab's in ωB97M-V, plus the named method's less ωB97M-V's on H4ClFO3Si, which is cut from each structure around the reacting atoms, with H on its 2 cut bonds. A gas is its own cluster. Those runs are the DFT code's, all-electron and scalar-relativistic, with the functionals in x2c-TZVPPall with added diffuse functions, and with no counterpoise correction. CCSD(T) is on restricted Hartree–Fock orbitals, with a frozen core and frozen natural orbitals, in x2c-TZVPPall, and MP2 adds the step to x2c-QZVPPall with diffuse functions, without extrapolating. Whatever the cluster leaves out, such as most of a molecule's binding by dispersion, stays the hybrid's. As a test of the cut, the change from r²SCAN+rVV10 to ωB97M-V in the barrier differs by 0.11 eV between cluster and slab, or 12% of that value.", "zero_point_terms": "They are harmonic, from the vibrations of 8 atoms at and around the reacting bonds, with all the others held.", "warnings": "The optimiser's points go through the program's interface for dynamics, which can warn of a trajectory's energy whenever the search jumps to an unrelated structure. A real change of electronic state at a given structure shows against its single point, and is then listed as a doubt."}, "known_errors": ["Where 17 saddles from the same search were set against experiments, mostly for small molecules on silicon and metals, r²SCAN+rVV10's energy from the gas was off by 0.38 eV on average (70% of their mean size), and too low in 16. Against seven measured activation energies of eliminations from silanes, halodisilanes and germanes in the gas, r²SCAN+rVV10 with zero-point terms was off by 0.18 eV on average (8%), and missed our mark on the changes between like reactions (0.28 eV off, or about 100% of their mean size). On those molecules ωB97M-V (7%) and CCSD(T) (5%) met our marks. The highest step of one atom's removal didn't predict the measured activation energies of eight whole etches of Si and SiO₂, and missed our mark. Three of those, all by halogens or their atoms, had a stage for which no path to a stable product was found, and the other five were off by 0.8 eV on average (about 80%).", "In a random 44 steps with a whole barrier, a harder search from another seed moved that by a mean 0.04 eV (3%), and lowered no highest saddle by over 0.05 eV, but in two it found only a barrier 0.3 or 0.5 eV (5 or 48%) higher. Of eight with a partial or stray path, it lowered one by 1.05 eV (75% of those barriers' mean). Of 11 with no barrier, it gave a saddle in one. ", "Energies are electronic ones, extrapolated to no smearing, with no zero-point, thermal or entropy terms and no spin–orbit coupling. They hold for this slab and coverage, and the slab's size wasn't varied for this case."], "doubts": ["This is one patch of 1.5 nm² of one glass, whose sites differ from each other and from other patches'. It has strained small rings, and hollows about 5 Å deep."], "reacting_bonds": {"mechanism_searched": "The reacting Si atom gains Cl, and the O atom from which it parts gains H.", "site_and_mechanism": "directly", "bonds_to_form": ["Si72–Cl101", "O94–H102"], "bonds_to_break": ["Cl101–H102", "Si72–O94"]}, "outcome": "Two saddles were found on the path.", "values": [{"quantity": "barrier", "definition": "The energy of saddle 1 less that of the adsorbed complex. It's the path's largest rise from a minimum to a later saddle. The path itself starts 0.18 eV above the latter, and no barrier between those two was calculated. Each method takes its own largest such value, among the sound states that it calculated, so in rev-vdW-DF2 it's from the adsorbed complex to saddle 2.", "eV": {"r²SCAN+rVV10": 0.92, "CCSD(T) on a cluster": 1.06, "HSE06-D3(BJ)": 0.94, "rev-vdW-DF2": 0.93, "RPBE": 1.1, "ωB97M-V": 0.92}, "agreement": "The slab's 4 methods with dispersion span 0.02 eV, or 2% of r²SCAN+rVV10's value.", "zero_point_term_to_add_eV": {"r²SCAN+rVV10": 0.03}}, {"quantity": "saddle's energy from the gas", "definition": "The energy of saddle 1 less that of the reactants apart. It's negative where the saddle lies below the gas's level. Each method takes its own largest such value, among the sound states that it calculated, so in rev-vdW-DF2 it's from the reactants apart to saddle 2.", "eV": {"r²SCAN+rVV10": 0.41, "CCSD(T) on a cluster": 0.66, "HSE06-D3(BJ)": 0.45, "rev-vdW-DF2": 0.46, "RPBE": 0.95, "ωB97M-V": 0.51}, "agreement": "The slab's 4 methods with dispersion agree on the sign, and span 0.10 eV, or 24% of r²SCAN+rVV10's value. RPBE, without dispersion, has the same sign as r²SCAN+rVV10.", "zero_point_term_to_add_eV": {"r²SCAN+rVV10": 0.09}}, {"quantity": "reverse barrier", "definition": "The energy of saddle 1 less that of the path's end. It's the largest such rise on the way back from the path's end. Each method takes its own largest such value, among the sound states that it calculated, so in rev-vdW-DF2 it's from the path's end to saddle 2.", "eV": {"r²SCAN+rVV10": 0.65, "CCSD(T) on a cluster": 0.84, "HSE06-D3(BJ)": 0.67, "rev-vdW-DF2": 0.63, "RPBE": 0.82, "ωB97M-V": 0.74}, "agreement": "The slab's 4 methods with dispersion span 0.11 eV, or 17% of r²SCAN+rVV10's value.", "zero_point_term_to_add_eV": {"r²SCAN+rVV10": -0.03}}, {"quantity": "adsorption energy", "definition": "The energy of the adsorbed complex less that of the reactants apart. It's negative where the gas binds, before it reacts. Only places near the reacting sites were searched.", "eV": {"r²SCAN+rVV10": -0.51, "CCSD(T) on a cluster": -0.41, "HSE06-D3(BJ)": -0.49, "rev-vdW-DF2": -0.47, "RPBE": -0.15, "ωB97M-V": -0.41}, "agreement": "The slab's 4 methods with dispersion agree on the sign, and span 0.10 eV, or 20% of r²SCAN+rVV10's value. RPBE, without dispersion, has the same sign as r²SCAN+rVV10.", "zero_point_term_to_add_eV": {"r²SCAN+rVV10": 0.06}}, {"quantity": "reaction energy", "definition": "The energy of the products apart less that of the reactants apart. It's negative where the step releases energy. The surface after was relaxed from this path's end, and may not be in its lowest form.", "eV": {"r²SCAN+rVV10": 0.3, "CCSD(T) on a cluster": 0.33, "HSE06-D3(BJ)": 0.29, "rev-vdW-DF2": 0.32, "RPBE": 0.35, "ωB97M-V": 0.29}, "agreement": "The slab's 4 methods with dispersion agree on the sign, and span 0.03 eV, or 10% of r²SCAN+rVV10's value. RPBE, without dispersion, has the same sign as r²SCAN+rVV10.", "zero_point_term_to_add_eV": {"r²SCAN+rVV10": 0.04}}, {"quantity": "reaction energy before anything leaves", "definition": "The energy of the path's end less that of the reactants apart.", "eV": {"r²SCAN+rVV10": -0.24, "CCSD(T) on a cluster": -0.19, "HSE06-D3(BJ)": -0.22, "rev-vdW-DF2": -0.17, "RPBE": 0.13, "ωB97M-V": -0.23}, "agreement": "The slab's 4 methods with dispersion agree on the sign, and span 0.07 eV, or 29% of r²SCAN+rVV10's value. RPBE, without dispersion, has the opposite sign to r²SCAN+rVV10.", "zero_point_term_to_add_eV": {"r²SCAN+rVV10": 0.12}}, {"quantity": "desorption energy of what leaves", "definition": "The energy of the products apart less that of the path's end. It includes the surface's relaxation afterwards, and no barrier to it was searched for.", "eV": {"r²SCAN+rVV10": 0.54, "CCSD(T) on a cluster": 0.52, "HSE06-D3(BJ)": 0.51, "rev-vdW-DF2": 0.48, "RPBE": 0.21, "ωB97M-V": 0.52}, "agreement": "The slab's 4 methods with dispersion agree on the sign, and span 0.06 eV, or 11% of r²SCAN+rVV10's value. RPBE, without dispersion, has the same sign as r²SCAN+rVV10.", "zero_point_term_to_add_eV": {"r²SCAN+rVV10": -0.08}}], "rate_constants": {"about": "log₁₀ of rates in s⁻¹ over one saddle at one site, by harmonic transition-state theory. Each takes its method's energies, and r²SCAN+rVV10's quantum vibrations of the atoms that the zero-point terms cover, with those under 50 cm⁻¹ raised to that. The spread is that of the methods with dispersion. It isn't the whole error, since tunnelling, other paths, anharmonic motion and the other atoms' entropy are left out. None is given where a barrier is too low for the theory, or from a molecule that the method binds by under 3kT. They haven't been checked against measurements, and aren't rates of growth or etching.", "tables": [{"of": "From the gas over saddle 1. It's for a free site and an ideal gas at 1 Torr, and holds while adsorbed molecules mostly desorb again. None is given where they would mostly fill the site.", "rates": [{"celsius": 25, "log10_per_second": {"r²SCAN+rVV10": -6.0, "CCSD(T) on a cluster": -10.1, "HSE06-D3(BJ)": -6.7, "rev-vdW-DF2": -6.4, "RPBE": -15.1, "ωB97M-V": -7.7}, "spread_in_decades": 4.1}, {"celsius": 250, "log10_per_second": {"r²SCAN+rVV10": -2.6, "CCSD(T) on a cluster": -4.9, "HSE06-D3(BJ)": -3.0, "rev-vdW-DF2": -2.8, "RPBE": -7.8, "ωB97M-V": -3.5}, "spread_in_decades": 2.3}, {"celsius": 600, "log10_per_second": {"r²SCAN+rVV10": -0.7, "CCSD(T) on a cluster": -2.1, "HSE06-D3(BJ)": -1.0, "rev-vdW-DF2": -0.9, "RPBE": -3.8, "ωB97M-V": -1.3}, "spread_in_decades": 1.4}]}, {"of": "From the adsorbed complex over saddle 1. The molecule can desorb instead, so this doesn't rank gases by how readily they react.", "rates": [{"celsius": 25, "log10_per_second": {"r²SCAN+rVV10": -3.9, "CCSD(T) on a cluster": -6.3, "HSE06-D3(BJ)": -4.3, "rev-vdW-DF2": -3.7, "RPBE": -6.8, "ωB97M-V": -3.9}, "spread_in_decades": 2.6}, {"celsius": 250, "log10_per_second": {"r²SCAN+rVV10": 2.9, "CCSD(T) on a cluster": 1.6, "HSE06-D3(BJ)": 2.7, "rev-vdW-DF2": 3.1, "RPBE": null, "ωB97M-V": 2.9}, "spread_in_decades": 1.5}, {"celsius": 600, "log10_per_second": {"r²SCAN+rVV10": 6.5, "CCSD(T) on a cluster": 5.7, "HSE06-D3(BJ)": 6.4, "rev-vdW-DF2": 6.6, "RPBE": null, "ωB97M-V": 6.5}, "spread_in_decades": 0.9}]}, {"of": "Backwards from the path's end over saddle 1. The molecule can desorb instead, so this doesn't rank gases by how readily they react.", "rates": [{"celsius": 25, "log10_per_second": {"r²SCAN+rVV10": 1.3, "CCSD(T) on a cluster": -2.0, "HSE06-D3(BJ)": 0.9, "rev-vdW-DF2": 2.0, "RPBE": -1.6, "ωB97M-V": -0.2}, "spread_in_decades": 4.0}, {"celsius": 250, "log10_per_second": {"r²SCAN+rVV10": 5.4, "CCSD(T) on a cluster": 3.5, "HSE06-D3(BJ)": 5.2, "rev-vdW-DF2": 5.8, "RPBE": null, "ωB97M-V": 4.5}, "spread_in_decades": 2.3}, {"celsius": 600, "log10_per_second": {"r²SCAN+rVV10": 7.5, "CCSD(T) on a cluster": 6.4, "HSE06-D3(BJ)": 7.4, "rev-vdW-DF2": 7.8, "RPBE": null, "ωB97M-V": 7.0}, "spread_in_decades": 1.4}]}]}, "notes": ["The path was built on another form of the surface, to which the potential relaxed it. In DFT that lies 0.04 eV below the prepared one, whose place it takes as the reference.", "A separate search over sites and conformers found no product of this equation alone that lies more than 0.05 eV below this path's."], "states": {"about": "All of these are r²SCAN+rVV10's, unless a key names another method. An atom's number is its place in the cell, and a bonded neighbour is any atom within about 1.3 times the sum of the covalent radii, which at a saddle can be a mere contact. Energies count from the surface before the step, with any arriving gas far away. An imaginary wavenumber is from DFT's curvature along a direction that the optimiser's model gave, so its size is a lower limit. Stiff vibrations are the harmonic ones above 1300 cm⁻¹, of the atoms around the reacting bonds alone. A slab's gap and edges are those of the whole thin slab at its k-points, surface states and underside included, so they aren't the material's own. Where a molecule has no bound empty level, its LUMO is a state of its box. The dipole is the whole cell's, and is positive where its positive end is on top.", "in_order": [{"state": "the surface before the step", "is": "a minimum", "lengths_Å": {"Si72–O94": 1.59}, "stiff_vibrations_per_cm": [3565], "bonded_neighbours_Å": {"Si72": "F100 1.59, O94 1.59, O70 1.61, O60 1.63", "O94": "H95 0.97, Si72 1.59"}, "bader_charges_e": {"Si72": 3.36, "O94": -1.49}, "gap_eV": {"r²SCAN+rVV10": 6.39, "HSE06-D3(BJ)": 7.5}, "band_edges_from_the_vacuum_eV": {"r²SCAN+rVV10": {"highest_filled": -8.2, "lowest_empty": -1.81}, "HSE06-D3(BJ)": {"highest_filled": -9.12, "lowest_empty": -1.62}}, "dipole_e_Å": -0.41}, {"state": "the arriving gas", "is": "a molecule of HCl", "lengths_Å": {"Cl101–H102": 1.28}, "stiff_vibrations_per_cm": [2973], "bonded_neighbours_Å": {"Cl101": "H102 1.28", "H102": "Cl101 1.28"}, "bader_charges_e": {"Cl101": -0.29, "H102": 0.29}, "homo_lumo_gap_eV": {"r²SCAN+rVV10": 7.77, "HSE06-D3(BJ)": 8.29}}, {"state": "the adsorbed complex", "is": "a minimum off the path, the lowest that was found with the gas whole, which may lie at another site", "energy_eV": -0.51, "lengths_Å": {"Cl101–H102": 1.33, "H102–O96": 1.66, "Cl101–H93": 2.39}, "stiff_vibrations_per_cm": [2254, 3570], "bonded_neighbours_Å": {"H93": "O92 0.97", "O96": "H97 0.97, Si74 1.63", "Cl101": "H102 1.33", "H102": "Cl101 1.33"}, "bader_charges_e": {"H93": 0.62, "O96": -1.44, "Cl101": -0.44, "H102": 0.42, "sum over the atoms from the gas": -0.02}, "gap_eV": {"r²SCAN+rVV10": 6.41, "HSE06-D3(BJ)": 7.53}, "dipole_e_Å": -0.65}, {"state": "the path's start", "is": "a minimum", "energy_eV": -0.34, "lengths_Å": {"Si72–Cl101": 3.65, "O94–H102": 1.91, "Cl101–H102": 1.3, "Si72–O94": 1.61}}, {"state": "saddle 1", "is": "a saddle", "energy_eV": 0.41, "lengths_Å": {"Si72–Cl101": 2.64, "O94–H102": 1.04, "Cl101–H102": 1.84, "Si72–O94": 1.73}, "angles_deg": {"H102–Cl101–Si72": 55, "O94–Si72–Cl101": 72, "Cl101–H102–O94": 133, "Si72–O94–H102": 100}, "imaginary_wavenumber_per_cm": 159, "stiff_vibrations_per_cm": [1461, 2567, 2789], "bonded_neighbours_Å": {"Si72": "F100 1.58, O60 1.62, O70 1.64, O94 1.73, Cl101 2.64", "O94": "H95 1.02, H102 1.04, Si72 1.73", "Cl101": "Si72 2.64", "H102": "O94 1.04"}, "bader_charges_e": {"Si72": 3.33, "O94": -1.42, "Cl101": -0.72, "H102": 0.64}, "gap_eV": {"r²SCAN+rVV10": 5.22, "HSE06-D3(BJ)": 6.08}, "dipole_e_Å": -0.58}, {"state": "intermediate 1", "is": "a minimum", "energy_eV": 0.14, "lengths_Å": {"Si72–Cl101": 2.11, "O94–H102": 0.96, "Cl101–H102": 2.49, "Si72–O94": 1.98}}, {"state": "saddle 2", "is": "a saddle", "energy_eV": 0.35, "lengths_Å": {"Si72–Cl101": 2.04, "O94–H102": 0.96, "Cl101–H102": 2.6, "Si72–O94": 2.91}, "angles_deg": {"H102–Cl101–Si72": 92, "O94–Si72–Cl101": 66, "Cl101–H102–O94": 91, "Si72–O94–H102": 111}, "imaginary_wavenumber_per_cm": 78, "stiff_vibrations_per_cm": [1670, 3567, 3863], "bonded_neighbours_Å": {"Si72": "F100 1.60, O60 1.60, O70 1.60, Cl101 2.04", "O94": "H102 0.96, H95 0.97", "Cl101": "Si72 2.04", "H102": "O94 0.96"}, "bader_charges_e": {"Si72": 3.31, "O94": -1.21, "Cl101": -0.76, "H102": 0.56}, "gap_eV": {"r²SCAN+rVV10": 5.42, "HSE06-D3(BJ)": 6.58}, "dipole_e_Å": -0.44}, {"state": "the path's end", "is": "a minimum", "energy_eV": -0.24, "lengths_Å": {"Si72–Cl101": 2.02, "O94–H102": 0.96, "Cl101–H102": 4.88, "Si72–O94": 5.55}, "stiff_vibrations_per_cm": [1659, 3687, 3855], "bonded_neighbours_Å": {"Si72": "F100 1.58, O60 1.60, O70 1.61, Cl101 2.02", "O94": "H102 0.96, H95 0.97", "Cl101": "Si72 2.02", "H102": "O94 0.96"}, "bader_charges_e": {"Si72": 3.3, "O94": -1.19, "Cl101": -0.77, "H102": 0.58}, "gap_eV": {"r²SCAN+rVV10": 5.99, "HSE06-D3(BJ)": 7.21}, "dipole_e_Å": -0.7}, {"state": "the surface after the step", "is": "a minimum", "lengths_Å": {"Si72–Cl101": 2.02}, "bonded_neighbours_Å": {"Si72": "F100 1.58, O60 1.60, O70 1.61, Cl101 2.02", "Cl101": "Si72 2.02"}, "bader_charges_e": {"Si72": 3.3, "Cl101": -0.77}, "gap_eV": {"r²SCAN+rVV10": 6.32, "HSE06-D3(BJ)": 7.43}, "band_edges_from_the_vacuum_eV": {"r²SCAN+rVV10": {"highest_filled": -8.25, "lowest_empty": -1.93}, "HSE06-D3(BJ)": {"highest_filled": -9.17, "lowest_empty": -1.73}}, "dipole_e_Å": -0.52}, {"state": "the leaving gas", "is": "a molecule of H₂O", "lengths_Å": {"O94–H102": 0.96}, "stiff_vibrations_per_cm": [1642, 3811, 3912], "bonded_neighbours_Å": {"O94": "H102 0.96, H95 0.96", "H102": "O94 0.96"}, "bader_charges_e": {"O94": -1.14, "H102": 0.57}, "homo_lumo_gap_eV": {"r²SCAN+rVV10": 7.22, "HSE06-D3(BJ)": 7.97}}]}, "structures": {"about": "Positions in Å of the reacting groups and the atoms that hold them, with the vacuum along +z. The minima and saddles are r²SCAN+rVV10's. The slab is periodic in its plane, so two bonded atoms may be printed a cell apart.", "the path's start": "O60 7.97 6.08 13.17; O70 9.74 7.10 14.85; Si72 8.24 6.53 14.71; O94 7.16 7.54 15.32; H95 7.14 8.50 15.13; F100 8.13 5.23 15.60; Cl101 4.74 5.55 15.01; H102 5.52 6.55 15.26", "saddle 1": "O60 7.96 6.06 13.15; O70 9.64 7.18 14.75; Si72 8.18 6.43 14.71; O94 7.27 7.74 15.38; H95 7.29 8.72 15.13; F100 8.47 5.23 15.70; Cl101 5.71 5.60 15.10; H102 6.33 7.30 15.43", "saddle 2": "O60 7.98 5.95 13.06; O70 9.74 6.65 14.97; Si72 8.54 5.68 14.53; O94 7.63 8.16 15.75; H95 7.44 9.04 15.39; F100 9.25 4.25 14.53; Cl101 6.97 5.46 15.82; H102 6.91 8.00 16.36", "the path's end": "O60 7.99 5.94 13.02; O70 9.71 6.81 14.89; Si72 8.53 5.78 14.51; O94 9.43 10.77 16.77; H95 8.57 10.69 16.33; F100 9.16 4.33 14.66; Cl101 7.00 6.01 15.82; H102 9.82 9.89 16.70"}, "run_times": ["r²SCAN+rVV10 relaxation, with the learned potential PET-MAD choosing the steps, 13 runs (99 to 102 atoms): 34 to 184 s each on 16 vCPUs (AMD EPYC, AMD EPYC 9755, Intel Xeon).", "r²SCAN+rVV10 single point, with a search for lower electronic states, 18 runs (99 to 102 atoms): 44 to 176 s each on 16 vCPUs (AMD EPYC, AMD EPYC 9755, Intel Xeon, Intel Xeon 6975P-C).", "search for the step's paths with the learned potential PET-MAD and D3(BJ) (102 atoms): 4,444 s on 16 vCPUs (Intel Xeon).", "starts for a second search with the learned potential PET-MAD and D3(BJ) (102 atoms): 342 s on 8 vCPUs (AMD EPYC).", "searches for saddles and their ends with a learned potential, and not DFT (102 atoms): 83 s on one shared H100.", "single points on a second search's paths with the learned potential PET-MAD and D3(BJ) (102 atoms): 243 s on 4 vCPUs (Intel Xeon).", "r²SCAN+rVV10 relaxation of a molecule in the DFT code, with the learned potential PET-MAD choosing the steps, 2 runs (2 to 3 atoms): 14 to 45 s each on 8 vCPUs (AMD EPYC, Intel Xeon).", "r²SCAN+rVV10 single point of a molecule in the DFT code, with a search for lower electronic states, 2 runs (2 to 3 atoms): 14 to 36 s each on 8 vCPUs (AMD EPYC, Intel Xeon).", "r²SCAN+rVV10 search for saddles and their ends in the DFT code, with the learned potential PET-MAD choosing the steps (102 atoms): 7,665 s on 16 vCPUs (Intel Xeon).", "search for the lowest product with the learned potential PET-MAD and D3(BJ) (102 atoms): 567 s on 16 vCPUs (AMD EPYC).", "first guesses at the step's saddles with the learned potential PET-MAD and D3(BJ) (102 atoms): 627 s on 16 vCPUs (AMD EPYC).", "relaxations with a learned potential, and not DFT (99 atoms): 34 s on one shared H100.", "checks of the proposed structures with the learned potential PET-MAD and D3(BJ) (102 atoms): 86 s on 8 vCPUs (AMD EPYC).", "rev-vdW-DF2 single point of a molecule in the DFT code, with a search for lower electronic states, 2 runs (2 to 3 atoms): 11 to 21 s each on 8 vCPUs (AMD EPYC, Intel Xeon).", "RPBE single point of a molecule in the DFT code, with a search for lower electronic states, 2 runs (2 to 3 atoms): 6 to 12 s each on 8 vCPUs (AMD EPYC, Intel Xeon).", "HSE06-D3(BJ) single point of a molecule in the DFT code, with a search for lower electronic states, 2 runs (2 to 3 atoms): 11 to 20 s each on 8 vCPUs (AMD EPYC, Intel Xeon).", "ωB97M-V single point of a molecule in the DFT code, with a search for lower electronic states, 2 runs (2 to 3 atoms): 27 to 131 s each on 8 vCPUs (AMD EPYC, Intel Xeon).", "rev-vdW-DF2 single point, with a search for lower electronic states (100 atoms): 29 s on 16 vCPUs (AMD EPYC).", "RPBE single point, with a search for lower electronic states (100 atoms): 19 s on 16 vCPUs (AMD EPYC).", "HSE06-D3(BJ) single point, with a search for lower electronic states (100 atoms): 11 s on one H200.", "ωB97M-V single point, with a search for lower electronic states (100 atoms): 22 s on one H200.", "rev-vdW-DF2 single points on 5 structures in the DFT code, with a search for lower electronic states (102 atoms): 139 s on 16 vCPUs (AMD EPYC).", "RPBE single points on 5 structures in the DFT code, with a search for lower electronic states (102 atoms): 114 s on 16 vCPUs (AMD EPYC).", "HSE06-D3(BJ) single points on 5 structures in the DFT code, with a search for lower electronic states (102 atoms): 62 s on one H100.", "ωB97M-V single points on 5 structures in the DFT code, with a search for lower electronic states (102 atoms): 123 s on one H100.", "r²SCAN+rVV10 force constants by finite differences in the DFT code, 6 runs (99 to 102 atoms): 229 to 1,151 s each on 16 vCPUs (AMD EPYC, Intel Xeon).", "r²SCAN+rVV10 force constants by finite differences in the DFT code, 2 runs (2 to 3 atoms): 23 to 164 s each on 8 vCPUs (AMD EPYC, Intel Xeon).", "single points of a molecule or a capped cluster in HSE06-D3(BJ), ωB97M-V, r²SCAN+rVV10, in a triple-zeta basis, in the DFT code, 8 runs (2 to 10 atoms): 3 to 23 s each on 8 vCPUs (AMD EPYC, Intel Xeon).", "CCSD(T) of a molecule or a capped cluster in a triple-zeta basis, with MP2 in a quadruple-zeta one, in the DFT code, 4 runs (2 to 8 atoms): 3 to 78 s each on 8 vCPUs (AMD EPYC, Intel Xeon).", "CCSD(T) of a molecule or a capped cluster in a triple-zeta basis, with MP2 in a quadruple-zeta one, in the DFT code, 4 runs (10 atoms): 14 to 19 s each on 16 vCPUs (AMD EPYC)."]}